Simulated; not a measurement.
{"formula": "FeRh3Ga2", "space_group": "P-3m1", "property": "relaxed structure and formation energy", "method": {"name": "r²SCAN", "program": "dft", "known_error": "On magnetic metals in our tests, it missed measured formation enthalpies by 0.08 eV per atom and volumes by 2% on average. Its competing phases and elements may have used any of our builds. Put on one zero, their energies agreed within 0.13 meV per atom in nine of ten, but about one magnetic run in fifty ended in another state."}, "notes": ["A learned potential took the relaxation's first steps, and DFT finished it. No distortion of lower symmetry was looked for, except any that an order of spins or orbitals brings, so the crystal may be unstable against one.", "The hull is built from a list of measured and predicted phases of these elements, in the same method. Most of those were relaxed by a learned potential and then loosely by DFT, which in a few left the potential's cell as it was.", "In our tests the cohesive energies of 22 transition metals missed by 0.4 eV per atom on average, and a compound carries its elements' errors in proportion.", "The states at the Fermi level are averaged over about 0.1 eV.", "A label such as Rh1 counts that element's sites, in the structure's order.", "The formation energy is relative to ferromagnetic bcc Fe, fcc Rh and α-Ga.", "Our list of phases has no other structure of this formula, so none was compared.", "r²SCAN puts the magnetic metals Cr, Fe and Co too low in energy beside many of their compounds, so one that has been made can seem unstable, most of all where that element is among its competing phases. In our tests, the formation energies of CoSb, Co₂P, Zr₂Co, HfCo₂, FeGe, FeSi and Cr₃Si lay about 0.1 to 0.2 eV per atom above measured ones, but those of Pt's alloys with Cr or Fe (CrPt₃, FePt, FePt₃ and Fe₃Pt) lay about as far below.", "r²SCAN can give a metal moments that are too large, or that the real one lacks, and can choose the wrong order."], "structure": {"cell": {"a": 4.235, "c": 5.191}, "sites": [["Fe", "1a", 0, 0, 0], ["Rh", "1b", 0, 0, 0.5], ["Rh", "2d", "1/3", "2/3", 0.1692], ["Ga", "2d", "1/3", "2/3", 0.6759]], "relaxed_in": "r²SCAN", "before_relaxation": {"source": "a guess, made by putting other elements into another crystal's structure, and relaxing or resizing it with learned potentials", "space_group": "P-3m1", "cell": {"a": 4.238, "c": 5.197}, "sites": [["Fe", "1a", 0, 0, 0], ["Rh", "1b", 0, 0, 0.5], ["Rh", "2d", "1/3", "2/3", 0.1703], ["Ga", "2d", "1/3", "2/3", 0.6767]]}}, "values": {"formation_energy_eV_per_atom": -0.61, "energy_above_hull_meV_per_atom": 1, "cohesive_energy_eV_per_atom": 5.05, "band_gap_eV": 0.0, "states_at_fermi_level_per_eV_per_atom": 0.54, "unenhanced_sommerfeld_coefficient_mJ_per_K2_per_mol_of_atoms": 1.27, "density_g_per_cm3": 10.38, "volume_Å3_per_atom": 13.44, "magnetic_order": "ferromagnetic", "kind_of_order_is_decided_in_this_method": true, "net_moment_μB_per_formula_unit": 4.36, "dimensions_of_bonding": 3, "is_polar": false, "nearest_neighbours_Å": {"Rh–Ga": 2.56, "Fe–Rh": 2.6}, "neighbours": {"Fe": "8 Rh at 2.60 Å and 6 Ga at 2.97 Å", "Rh1": "2 Fe at 2.60 Å, 6 Ga at 2.61 Å and 6 Rh at 2.99 Å", "Rh2": "5 Ga (1 at 2.56, 3 at 2.57 and 1 at 2.63 Å), 3 Fe at 2.60 Å and 6 Rh (3 at 2.99 and 3 at 3.01 Å)", "Ga": "8 Rh at 2.56 to 2.63 Å, 3 Fe at 2.97 Å and 3 Ga at 3.05 Å"}, "lowest_mixture_of_other_formulas": [{"formula": "FeRh4Ga3", "space_group": "P4/mmm", "share_of_atoms": 0.667, "formation_energy_eV_per_atom": -0.642, "structure_is_from": "Alexandria"}, {"formula": "Rh2FeGa", "space_group": "Fm-3m", "share_of_atoms": 0.333, "formation_energy_eV_per_atom": -0.548, "structure_is_from": "the Materials Project"}], "energy_above_that_mixture_meV_per_atom": 1}, "notes_on_the_results": {"notes": ["The relaxed crystal is itself among the listed phases, one built by analogy with a form of TmRh₃Ga₂."]}, "run_times": {"relaxation_and_ground_state": ["The learned potential PET-OMat, first guess at the structure, which DFT may not use (6 atoms): 10 s on 4 vCPUs (AMD EPYC).", "r²SCAN single point, 9 runs: from 6 s (6 atoms, 135 k-points, spin-polarised) to 22 s (12 atoms, 243 k-points, spin-polarised, light settings) on 4 vCPUs (AMD EPYC), summing to 2.0 min.", "r²SCAN single point, 6 runs (spin-polarised): from 12 s (12 atoms, 400 k-points, light settings) to 57 s (24 atoms, 288 k-points, light settings) on 16 vCPUs (AMD EPYC), summing to 3.3 min.", "r²SCAN relaxation, 2 runs (spin-polarised): 10 s (6 atoms, 525 k-points, 5 steps) and 22 s (12 atoms, 576 k-points, 4 steps) on 16 vCPUs (AMD EPYC).", "r²SCAN single point with band energies (6 atoms, 1,152 k-points, bands at 330 k-points, spin-polarised): 20 s on 16 vCPUs (AMD EPYC).", "r²SCAN single point with band energies (6 atoms, 1,152 k-points, bands at 31 k-points, spin-polarised): 23 s on 4 vCPUs (AMD EPYC).", "Together these used 77 vCPU-minutes."]}}